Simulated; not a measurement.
{"material": "WC on diamond(111)", "family": "contacts to diamond", "design": {"semiconductor": "diamond", "face": "(111)", "contact": "WC", "termination": null}, "name": "WC on diamond(111)", "semiconductor": "diamond", "semiconductor_face": "(111)", "contact": "WC", "contact_structure": "WC type", "contact_space_group": "P-6m2", "spin": "none, so any magnetic order is left out", "terminating_element": null, "segregated_element": null, "method": "Periodic cells of alternating semiconductor and contact, each with two interfaces and its own orientation of the contact, which takes the strain. The learned potential PET-MAD chose each cell's endings and arrangement. Our DFT code then relaxed all but the semiconductor's middle in r²SCAN (PAW, 480 eV). A barrier joins r²SCAN's Fermi level to the bulk's HSE06 band edges through the electrostatic potential in that middle, with spin–orbit coupling in the valence edge. It and the interface energy are means of the cell's two interfaces. The interface energy is against the bulk semiconductor and the strained contact, whose strain energy is the learned potential's, at the chemical potentials given, which are in the middle of any range that is left free, and against the pure element for any added atoms. That with no reservoir has each cell at the potentials that favour it least, of those that the two crystals allow. A relaxation has settled once its forces are under 0.12 eV/Å and the next step promises under 0.03 eV, or once they are under 0.35 eV/Å and two steps have gained under 0.03 eV.", "check_against_measurements": {"summary": "This method failed its comparison with measurements on such contacts. Against published hole barriers of 38 contacts on bare or terminated diamond, it was 0.62 eV off (root mean square), and 0.31 eV too high on average. The difference between two contacts or terminations was 0.66 eV off, which ties with the 0.67 eV of predicting none. Compounds and interface energies are unchecked. That comparison came before terminated faces were made to keep their order, and a rerun of most of those cases was no better. The calculated gap is 5.30 eV, against a measured 5.47 (as quoted by Baumann and Nemanich, Journal of Applied Physics 83, 2072, 1998). So these values are this method's, and aren't known to be a real contact's.", "properties": {}}, "notes": ["with one cell, the barrier is that of the arrangement found, and another search could give a different one", "every interface is clean and at 0 K; the search lets the outer 3 to 4 Å of each crystal mix, which for a reactive metal can take up most or all of the contact, as that may be only 11 Å thick", "the search is short and can miss the lowest arrangement, and the barriers have no image lowering or band bending", "the k-mesh is shifted to leave out the zone's centre, so states at a band's very edge aren't sampled; a negative barrier means that the Fermi level lies in the band, and its size is rough", "VASP supplied the band edges' small steps from the k-mesh to the true extrema, and the spin–orbit shift"], "electron_barrier_eV": 4.26, "hole_barrier_eV": 1.04, "hse06_band_gap_eV": 5.3, "interface_energy_J_per_m2": 4.83, "interface_energy_with_no_reservoir_J_per_m2": 4.83, "values_are": "means over the cells", "cells_without_a_result": 0, "barrier_standard_error_eV": 0.14, "barrier_standard_error_is": "from the 0.14 eV by which such a contact's cells usually scatter", "chemical_potentials_against_the_elements_eV": {"C": 0.0, "W": -0.47}, "cells": [{"contact_face": "(0001)", "contact_strains_percent": [-0.2, -0.2], "area_angstrom2": 22.0, "formula": "C92W15", "electron_barrier_eV": 4.26, "hole_barrier_eV": 1.04, "interface_energy_J_per_m2": 4.83, "k_mesh": [6, 6, 1], "largest_force_eV_per_angstrom": 0.32, "relaxation_settled": true, "thickest_mixed_layer_angstrom": 0.0, "contact_atoms": 27, "contact_atoms_over_3.6_angstrom_from_the_semiconductors": 15, "structure_from_the_learned_potential": {"lattice_angstrom": [[5.035, 0.0, 0.0], [-2.518, 4.361, 0.0], [-0.005, 0.0, 34.458]], "species": ["W", "W", "W", "C", "C", "C", "W", "W", "W", "C", "C", "C", "C", "C", "C", "C", "C", "C", "C", "C", "C", "C", "C", "C", "C", "C", "C", "C", "C", "C", "C", "C", "C", "C", "C", "C", "C", "C", "C", "C", "C", "C", "C", "C", "C", "C", "C", "C", "C", "C", "C", "C", "C", "C", "C", "C", "C", "C", "C", "C", "C", "C", "C", "C", "C", "C", "C", "C", "C", "C", "C", "C", "C", "C", "C", "C", "C", "C", "C", "C", "C", "C", "C", "C", "C", "C", "C", "C", "C", "W", "W", "W", "C", "C", "C", "W", "W", "W", "C", "C", "C", "W", "W", "W", "C", "C", "C"], "cartesian_positions_angstrom": [[0.004, 4.365, -15.419], [0.004, 1.457, -15.379], [2.521, 2.911, -15.37], [1.691, 4.36, -13.971], [-0.844, 2.906, -13.969], [1.682, 1.468, -13.969], [0.004, 4.366, -12.672], [0.002, 1.458, -12.528], [2.524, 2.914, -12.446], [-1.236, 2.171, -10.549], [1.252, 2.17, -10.554], [5.028, 0.031, -10.545], [-0.0, 4.364, -10.514], [2.525, 2.914, -10.084], [0.009, 2.916, -10.025], [1.265, 0.725, -10.023], [3.762, 0.727, -10.021], [2.517, 2.919, -8.48], [1.26, 0.736, -8.472], [0.001, 2.908, -8.471], [3.783, 0.735, -8.471], [1.258, 3.642, -7.97], [2.521, 1.464, -7.976], [-1.259, 3.641, -7.975], [0.002, 1.457, -7.957], [-1.256, 3.639, -6.423], [1.268, 3.637, -6.418], [0.004, 1.46, -6.417], [2.525, 1.467, -6.422], [2.525, 0.011, -5.92], [1.265, 2.183, -5.907], [-2.512, 4.367, -5.906], [-1.255, 2.187, -5.906], [0.007, 4.362, -4.376], [1.263, 2.186, -4.365], [-2.512, 4.362, -4.367], [-1.254, 2.184, -4.365], [1.265, 0.726, -3.86], [0.003, 2.912, -3.854], [3.783, 0.728, -3.862], [2.523, 2.912, -3.857], [1.259, 0.727, -2.313], [0.0, 2.907, -2.313], [3.777, 0.727, -2.313], [2.518, 2.907, -2.313], [2.518, 1.454, -1.799], [1.259, 3.634, -1.799], [0.0, 1.454, -1.799], [-1.259, 3.634, -1.799], [2.518, 1.454, -0.257], [1.259, 3.634, -0.257], [0.0, 1.454, -0.257], [-1.259, 3.634, -0.257], [-1.259, 2.18, 0.257], [-2.518, 4.361, 0.257], [1.259, 2.18, 0.257], [0.0, 4.361, 0.257], [-1.259, 2.18, 1.799], [-2.518, 4.361, 1.799], [1.259, 2.18, 1.799], [0.0, 4.361, 1.799], [0.0, 2.907, 2.313], [1.259, 0.727, 2.313], [2.518, 2.907, 2.313], [3.777, 0.727, 2.313], [-0.001, 2.909, 3.866], [1.26, 0.725, 3.858], [2.515, 2.908, 3.867], [3.776, 0.727, 3.86], [-1.262, 3.636, 4.374], [0.002, 1.453, 4.372], [2.514, 1.451, 4.379], [1.258, 3.636, 4.377], [-0.0, 1.453, 5.905], [-1.261, 3.634, 5.92], [2.517, 1.451, 5.921], [1.257, 3.635, 5.919], [-1.258, 2.178, 6.416], [-0.0, 0.005, 6.424], [1.253, 2.181, 6.421], [-0.002, 4.36, 6.43], [2.522, 4.351, 7.979], [1.272, 2.19, 7.979], [3.774, 2.182, 7.975], [-0.004, 4.362, 8.039], [2.525, 2.908, 8.463], [1.238, 0.741, 8.499], [3.799, 0.732, 8.497], [-0.001, 2.885, 8.504], [2.515, 0.002, 10.405], [-0.003, 1.456, 10.482], [2.516, 2.909, 10.623], [1.673, 1.444, 11.924], [-0.833, 2.915, 11.925], [4.185, 0.008, 11.925], [2.515, 0.003, 13.325], [-0.003, 1.456, 13.334], [2.515, 2.91, 13.374], [-0.837, 2.911, 14.775], [4.191, 0.008, 14.775], [1.673, 1.453, 14.775], [2.515, 0.004, 16.209], [-0.002, 1.457, 16.207], [2.515, 2.911, 16.205], [-0.844, 2.907, 17.638], [4.199, 0.004, 17.638], [1.674, 1.463, 17.638]]}, "structure_relaxed_in_r2scan": {"lattice_angstrom": [[5.035, 0.0, 0.0], [-2.518, 4.361, 0.0], [-0.004, -0.001, 34.389]], "species": ["W", "W", "W", "C", "C", "C", "W", "W", "W", "C", "C", "C", "C", "C", "C", "C", "C", "C", "C", "C", "C", "C", "C", "C", "C", "C", "C", "C", "C", "C", "C", "C", "C", "C", "C", "C", "C", "C", "C", "C", "C", "C", "C", "C", "C", "C", "C", "C", "C", "C", "C", "C", "C", "C", "C", "C", "C", "C", "C", "C", "C", "C", "C", "C", "C", "C", "C", "C", "C", "C", "C", "C", "C", "C", "C", "C", "C", "C", "C", "C", "C", "C", "C", "C", "C", "C", "C", "C", "C", "W", "W", "W", "C", "C", "C", "W", "W", "W", "C", "C", "C", "W", "W", "W", "C", "C", "C"], "cartesian_positions_angstrom": [[0.006, 4.368, -15.417], [0.006, 1.46, -15.371], [2.523, 2.915, -15.374], [1.692, 4.359, -13.941], [-0.846, 2.912, -13.948], [1.687, 1.472, -13.943], [0.004, 4.366, -12.687], [0.002, 1.465, -12.511], [2.526, 2.91, -12.492], [-1.23, 2.171, -10.553], [1.238, 2.167, -10.553], [5.035, 0.03, -10.553], [0.003, 4.362, -10.523], [2.52, 2.909, -10.104], [0.003, 2.919, -10.025], [1.271, 0.724, -10.028], [3.77, 0.724, -10.023], [2.516, 2.908, -8.488], [1.256, 0.735, -8.478], [0.001, 2.904, -8.474], [3.784, 0.73, -8.47], [1.259, 3.634, -7.973], [2.52, 1.456, -7.975], [-1.26, 3.638, -7.98], [0.004, 1.456, -7.952], [-1.267, 3.622, -6.429], [1.261, 3.629, -6.424], [-0.009, 1.448, -6.418], [2.514, 1.45, -6.426], [2.512, -0.009, -5.921], [1.253, 2.175, -5.916], [-2.519, 4.356, -5.906], [-1.266, 2.174, -5.902], [-0.006, 4.357, -4.375], [1.251, 2.182, -4.374], [-2.52, 4.362, -4.364], [-1.272, 2.176, -4.36], [1.258, 0.73, -3.855], [-0.009, 2.903, -3.856], [3.77, 0.721, -3.853], [2.506, 2.908, -3.853], [1.259, 0.727, -2.313], [0.0, 2.907, -2.313], [3.777, 0.727, -2.313], [2.518, 2.907, -2.313], [2.518, 1.454, -1.799], [1.259, 3.634, -1.799], [0.0, 1.454, -1.799], [-1.259, 3.634, -1.799], [2.518, 1.454, -0.257], [1.259, 3.634, -0.257], [0.0, 1.454, -0.257], [-1.259, 3.634, -0.257], [-1.259, 2.18, 0.257], [-2.518, 4.361, 0.257], [1.259, 2.18, 0.257], [0.0, 4.361, 0.257], [-1.259, 2.18, 1.799], [-2.518, 4.361, 1.799], [1.259, 2.18, 1.799], [0.0, 4.361, 1.799], [0.0, 2.907, 2.313], [1.259, 0.727, 2.313], [2.518, 2.907, 2.313], [3.777, 0.727, 2.313], [-0.002, 2.905, 3.853], [1.256, 0.726, 3.854], [2.517, 2.906, 3.861], [3.775, 0.726, 3.854], [-1.257, 3.635, 4.367], [-0.002, 1.453, 4.367], [2.515, 1.45, 4.369], [1.254, 3.634, 4.367], [0.004, 1.456, 5.902], [-1.255, 3.638, 5.918], [2.52, 1.453, 5.92], [1.264, 3.636, 5.918], [-1.253, 2.181, 6.417], [0.004, 0.006, 6.418], [1.258, 2.182, 6.418], [0.006, 4.36, 6.431], [2.52, 4.352, 7.969], [1.269, 2.183, 7.97], [3.766, 2.182, 7.969], [-0.0, 4.362, 8.048], [2.518, 2.909, 8.465], [1.235, 0.743, 8.5], [3.804, 0.736, 8.498], [-0.002, 2.879, 8.496], [2.514, 0.003, 10.436], [0.006, 1.461, 10.455], [2.519, 2.91, 10.631], [1.684, 1.448, 11.891], [-0.831, 2.922, 11.888], [4.186, 0.008, 11.885], [2.52, 0.006, 13.318], [0.001, 1.459, 13.315], [2.519, 2.913, 13.361], [-0.833, 2.912, 14.744], [4.196, 0.011, 14.744], [1.676, 1.454, 14.743], [2.52, 0.006, 16.162], [0.002, 1.46, 16.167], [2.519, 2.914, 16.172], [-0.84, 2.907, 17.591], [4.203, 0.007, 17.59], [1.676, 1.462, 17.59]]}}], "run_times": ["structure search with the learned potential PET-MAD (107 atoms): 809 s on 16 vCPUs (AMD EPYC).", "r²SCAN relaxation in our DFT code (107 atoms): 193 s on 16 vCPUs (AMD EPYC).", "r²SCAN single point in our DFT code (107 atoms): 122 s on 16 vCPUs (AMD EPYC)."]}